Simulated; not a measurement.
{"formula": "KCuS", "space_group": "Pnma", "property": "refractive index and optical absorption", "method": {"name": "r²SCAN+rVV10 by independent particles, moved to HSE06's gap, without excitons, local fields, phonons or spin–orbit coupling", "program": "dft", "known_error": "In our tests on 54 crystals with direct gaps over 1.2 eV, it missed the refractive index measured below the gap by 3% on average, while Abbe numbers were about a quarter too high, and absorption near the edge was often only half the measured."}, "notes": ["The onsets share the error of HSE06's gap. In our tests on 80 compounds of Cu or Ag, HSE06 missed the measured gap by 0.35 eV on average, and was usually too narrow.", "The remaining notes are on the crystal's structure and ground state.", "A real form can lie above another if it is made at high pressure or temperature. DFT can also misrank two forms, as r²SCAN puts rutile above anatase, and hcp Co above bcc.", "r²SCAN+rVV10 puts Cu's and Ag's filled d levels too high, so such a compound's gap is typically 0.6 to 1.1 eV too narrow, and can close."], "structure": {"cell": {"a": 10.629, "b": 5.224, "c": 6.179}, "sites": [["K", "4c", 0.1556, 0.25, 0.4791], ["Cu", "4a", 0, 0, 0], ["S", "4c", 0.4114, 0.25, 0.7278]], "relaxed_in": "r²SCAN+rVV10", "starting_structure": "a calculated one from the Materials Project"}, "values": {"refractive_index_at_long_wavelengths": 1.94, "electronic_permittivity": 3.78, "refractive_index_at_589_nm": 2.07, "refractive_index_at_589_nm_by_polarisation": {"along a": 1.86, "along b": 2.35, "along c": 1.95}, "birefringence_at_long_wavelengths": 0.329, "birefringence_at_589_nm": 0.49, "abbe_number": 8.3, "onset_of_direct_absorption_at_1_per_μm_eV": 2.98, "onset_above_band_gap_eV": 0.04, "onset_of_direct_absorption_at_10_per_μm_eV": 3.14, "direct_absorption_at_589_nm_per_μm": 0, "efficiency_of_an_ideal_solar_cell_0.5_μm_thick_by_direct_absorption_percent": 4.8}, "ground_state": {"method": "r²SCAN+rVV10", "program": "dft", "energy_above_hull_meV_per_atom": 24, "magnetic_order": "none"}, "notes_on_the_results": {"notes": ["Every transition is moved up by 1.08 eV, which makes the least direct gap 2.98 eV, as in HSE06. The band gap in HSE06 is 2.94 eV, and without phonons nothing is absorbed between the two.", "The transition across r²SCAN+rVV10's least direct gap, at Γ, is allowed: its Kane energy 2|p|²/m is 2.34 eV, as a mean over polarisations (0.00 along a, 7.0 along b and 0.00 along c). That is summed over the 2 transitions within about 0.03 eV of the lowest.", "Some polarisation reaches 1 per μm at 2.98 eV, and at 3.74 eV all of them do, a spread of 0.77 eV. By axis, it is first reached at 3.74 eV along a, 2.98 eV along b and 3.61 eV along c.", "Up to 10 eV, the mean ε₂, smoothed, has peaks of 3.4 at 3.5 eV, 4.4 at 5.7 eV, 3.1 at 7.6 eV and 3.2 at 8.5 eV.", "Sunlight (AM1.5G) offers 2.2 mA/cm² above the band gap of 2.94 eV, of which a film 500 nm thick on a mirror, with no reflection at its front, absorbs 2.0. With only the radiative loss of a perfect absorber with that gap, a film's efficiency would be 4.8%.", "The remaining notes are on the crystal's structure and ground state.", "Another structure of this formula, one from Alexandria in space group Cmcm, lies 12 meV per atom below the crystal."]}, "run_times": {"this_property": ["HSE06 single point with band energies (12 atoms, 32 k-points, bands at 1 k-point): 24 s on 16 vCPUs (AMD EPYC).", "r²SCAN+rVV10 single point with independent-particle optics, 2 runs (12 atoms, 48 k-points): 31 s (1 k-point for the optics, 23 empty bands) and 4.9 min (61 empty bands) on 4 vCPUs (AMD EPYC).", "Together these used 28 vCPU-minutes."]}}